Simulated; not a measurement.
{"formula": "C12H9BBr6MoN4O2", "space_group": "P-1", "property": "relaxed structure and formation energy", "method": {"name": "r²SCAN+rVV10", "program": "dft", "known_error": "On molecular and organic crystals with hydrogen in our tests, none with a Hubbard U, it put 14 formation energies 0.1 eV per atom below their measured enthalpies, and made volumes 5% too small, on average. Its competing phases and elements may have used any of our builds. Put on one zero, their energies agreed within 0.13 meV per atom in nine of ten, but about one magnetic run in fifty ended in another state."}, "notes": ["The hull is built from a list of measured and predicted phases of these elements, in the same method. Most of those were relaxed by a learned potential and then loosely by DFT, which in a few left the potential's cell as it was.", "In our tests the cohesive energies of 22 transition metals missed by 0.4 eV per atom on average, and a compound carries its elements' errors in proportion.", "The formation energy leaves out zero-point energy, which matters with so much hydrogen.", "The cohesive energy is relative to free atoms, and not to free molecules.", "An organic compound can lie far above the hull and still keep, since its bonds change only over high barriers.", "The groups are judged by their atoms' distances, and leave out bonds to metals.", "A label such as C1 counts that element's sites, in the structure's order.", "Our list of phases has no other structure of this formula, so none was compared.", "In a crystal of molecules, the gap in r²SCAN+rVV10 was typically 35 to 45% narrower than by G₀W₀ in our tests."], "values": {"formation_energy_eV_per_atom": -0.051, "energy_above_hull_meV_per_atom": 492, "cohesive_energy_eV_per_atom": 4.61, "band_gap_eV": 2.45, "gap_is_direct": true, "least_direct_gap_eV": 2.45, "density_g_per_cm3": 2.69, "volume_Å3_per_atom": 14.6, "magnetic_order": "none", "covalent_groups_of_non_metals_per_formula_unit": {"C6H2BBr6N4": 1, "C4H7": 1, "CO": 2}, "dimensions_of_bonding": 0, "is_polar": false, "nearest_neighbours_Å": {"C–H": 1.08, "C–O": 1.16, "B–H": 1.19, "C–N": 1.33, "C–C": 1.39, "C–Br": 1.85, "Mo–C": 1.92}, "neighbours": {"Mo": "5 C (2 at 1.92 to 1.95 and 3 at 2.23 to 2.34 Å, the nearest two 81° apart), 1 H at 2.13 Å and 2 N at 2.19 and 2.27 Å [2 more N at 2.95 to 2.98 Å]", "B": "2 H at 1.19 and 1.25 Å (110° apart) and 2 N at 1.54 and 1.55 Å (N–B–N 106°)", "C1": "3 C (1 at 1.41, 1 at 1.42 and 1 at 1.50 Å) and 1 Mo at 2.23 Å", "C2 and C3": "2 H at 1.08 Å (114 to 116° apart), 1 C at 1.41 to 1.42 Å and 1 Mo at 2.30 to 2.34 Å (C–C–Mo 68 to 69°)", "C4": "3 H at 1.09 Å and 1 C at 1.50 Å", "C5, C8, C11 and C12": "1 N at 1.33 to 1.34 Å, 1 C at 1.39 to 1.40 Å (N–C–C 109 to 111°) and 1 Br at 1.85 Å", "C6 and C10": "1 O at 1.16 Å and 1 Mo at 1.92 to 1.95 Å (O–C–Mo 176 to 179°)", "C7 and C9": "2 C at 1.39 to 1.40 Å (104° apart) and 1 Br at 1.85 Å", "O1 and O2": "1 C at 1.16 Å", "N1 and N3": "1 C at 1.34 Å, 1 N at 1.36 Å (C–N–N 110°) and 1 B at 1.54 to 1.55 Å", "N2 and N4": "1 C at 1.33 to 1.34 Å, 1 N at 1.36 Å (C–N–N 107°) and 1 Mo at 2.19 to 2.27 Å", "H1, H2, H3, H4, H5, H8 and H9": "1 C at 1.08 to 1.09 Å", "H6": "1 B at 1.25 Å and 1 Mo at 2.13 Å", "H7": "1 B at 1.19 Å", "Br1, Br2, Br3, Br4, Br5 and Br6": "1 C at 1.85 Å"}, "lowest_mixture_of_other_formulas": [{"formula": "NH4Br", "space_group": "P-43m", "share_of_atoms": 0.386, "formation_energy_eV_per_atom": -0.6, "structure_is_from": "the Materials Project"}, {"formula": "C", "share_of_atoms": 0.343}, {"formula": "B2O3", "space_group": "Cmc2_1", "share_of_atoms": 0.071, "formation_energy_eV_per_atom": -2.582, "structure_is_from": "the Materials Project"}, {"formula": "MoOBr3", "space_group": "P2_1/c", "share_of_atoms": 0.071, "formation_energy_eV_per_atom": -1.078, "structure_is_from": "the Materials Project"}, {"formula": "MoBr5", "space_group": "P-1", "share_of_atoms": 0.064, "formation_energy_eV_per_atom": -0.581, "structure_is_by_analogy": true}, {"formula": "N2", "space_group": "P4_2/mnm", "share_of_atoms": 0.05, "formation_energy_eV_per_atom": -0.047, "structure_is_from": "the Materials Project"}, {"formula": "MoBr3", "space_group": "Pmmn", "share_of_atoms": 0.014, "formation_energy_eV_per_atom": -0.77, "structure_is_from": "the Materials Project"}], "energy_above_that_mixture_meV_per_atom": 492}, "structure": {"cell": {"a": 8.38, "b": 10.074, "c": 12.845, "alpha": 90.88, "beta": 87.44, "gamma": 70.75}, "sites": [["Mo", "2i", 0.231, 0.3408, 0.2302], ["B", "2i", 0.2113, 0.0659, 0.216], ["C", "2i", 0.0274, 0.5542, 0.6965], ["C", "2i", 0.0385, 0.5193, 0.8035], ["C", "2i", 0.0747, 0.5065, 0.3582], ["C", "2i", 0.113, 0.6492, 0.6474], ["C", "2i", 0.2263, 0.9977, 0.4161], ["C", "2i", 0.2285, 0.4415, 0.1018], ["C", "2i", 0.2721, 0.0574, 0.5031], ["C", "2i", 0.2999, 0.1783, 0.4661], ["C", "2i", 0.3405, 0.0249, 0.8928], ["C", "2i", 0.3634, 0.4545, 0.2719], ["C", "2i", 0.4063, 0.8786, 0.8788], ["C", "2i", 0.4745, 0.071, 0.862], ["O", "2i", 0.2278, 0.5072, 0.0284], ["O", "2i", 0.4454, 0.5219, 0.2964], ["N", "2i", 0.2262, 0.0795, 0.3346], ["N", "2i", 0.2716, 0.1917, 0.3649], ["N", "2i", 0.3906, 0.0415, 0.1658], ["N", "2i", 0.4324, 0.1607, 0.1575], ["H", "2i", 0.0508, 0.697, 0.5781], ["H", "2i", 0.0482, 0.4134, 0.8249], ["H", "2i", 0.076, 0.6098, 0.3365], ["H", "2i", 0.1039, 0.4785, 0.4379], ["H", "2i", 0.1014, 0.5706, 0.8545], ["H", "2i", 0.1249, 0.1843, 0.1867], ["H", "2i", 0.1497, 0.9797, 0.1915], ["H", "2i", 0.118, 0.7324, 0.7012], ["H", "2i", 0.2439, 0.5875, 0.6239], ["Br", "2i", 0.1221, 0.1332, 0.9374], ["Br", "2i", 0.1728, 0.8343, 0.4053], ["Br", "2i", 0.2891, 0.9941, 0.6383], ["Br", "2i", 0.2993, 0.7476, 0.9055], ["Br", "2i", 0.3774, 0.3013, 0.5412], ["Br", "2i", 0.4759, 0.2526, 0.8478]], "relaxed_in": "r²SCAN+rVV10", "before_relaxation": {"source": "a measured one from the Crystallography Open Database", "space_group": "P-1", "cell": {"a": 8.526, "b": 10.398, "c": 13.271, "alpha": 87.27, "beta": 86.34, "gamma": 69.51}, "sites": [["Mo", "2i", 0.2285, 0.3408, 0.2315], ["B", "2i", 0.2089, 0.073, 0.2214], ["C", "2i", 0.0348, 0.5479, 0.7018], ["C", "2i", 0.0393, 0.515, 0.8096], ["C", "2i", 0.0694, 0.5073, 0.3494], ["C", "2i", 0.1246, 0.6351, 0.651], ["C", "2i", 0.2246, 0.9944, 0.4188], ["C", "2i", 0.2388, 0.4366, 0.101], ["C", "2i", 0.2679, 0.0469, 0.5016], ["C", "2i", 0.2896, 0.1686, 0.4669], ["C", "2i", 0.3458, 0.0164, 0.8894], ["C", "2i", 0.3584, 0.4535, 0.2687], ["C", "2i", 0.4064, 0.8757, 0.8726], ["C", "2i", 0.4788, 0.0604, 0.8585], ["O", "2i", 0.2453, 0.4966, 0.0234], ["O", "2i", 0.4386, 0.5175, 0.2869], ["N", "2i", 0.2228, 0.0813, 0.3374], ["N", "2i", 0.2597, 0.1897, 0.3673], ["N", "2i", 0.3879, 0.0494, 0.1726], ["N", "2i", 0.434, 0.164, 0.1669], ["H", "2i", 0.0438, 0.7173, 0.6222], ["H", "2i", 0.0521, 0.4202, 0.83], ["H", "2i", 0.0577, 0.603, 0.333], ["H", "2i", 0.0849, 0.4819, 0.4211], ["H", "2i", 0.1035, 0.5548, 0.8491], ["H", "2i", 0.1282, 0.1586, 0.195], ["H", "2i", 0.172, 0.9968, 0.2069], ["H", "2i", 0.1874, 0.6606, 0.7], ["H", "2i", 0.201, 0.584, 0.5977], ["Br", "2i", 0.1319, 0.1226, 0.9401], ["Br", "2i", 0.1844, 0.8302, 0.4058], ["Br", "2i", 0.2854, 0.9731, 0.6335], ["Br", "2i", 0.2974, 0.7498, 0.8977], ["Br", "2i", 0.3548, 0.287, 0.54], ["Br", "2i", 0.4866, 0.2374, 0.8544]]}}, "measured": ["The calculation began from the structure of COD 7011447 (Rheingold et al., Journal of the Chemical Society, Dalton Transactions, 2002, doi:10.1039/b111568p)."], "notes_on_the_results": {"notes": ["DFT reaches this structure both by itself and after a learned potential has taken the relaxation's first steps. No distortion of lower symmetry was looked for, except any that an order of spins or orbitals brings, so the crystal may be unstable against one.", "Its volume ends 7% smaller than in the measured structure from which it began. The calculation leaves out thermal and zero-point expansion.", "The strongest bonds, judged by their lengths, form separate MoBC₁₂O₂N₄H₉Br₆ groups, and the shortest contact between those is H–H at 2.24 Å. Between atoms other than H it is O–Br at 3.12 Å.", "The formation energy is relative to bcc Mo, α-rhombohedral B, graphite, O₂ molecules, N₂ molecules, H₂ molecules and solid Br₂.", "No moments survive from a start with parallel spins.", "The band gap is direct, at the zone-boundary point k = (0, 0.5, −0.5). Here k is in the reciprocal axes of the conventional cell."]}, "run_times": {"relaxation_and_ground_state": ["The learned potential PET-MAD, first guess at the structure, which DFT may not use (70 atoms): 79 s on 4 vCPUs (AMD EPYC).", "r²SCAN+rVV10 single point, 2 runs (70 atoms, 12 k-points, spin-polarised): 19 to 27 s each on 16 vCPUs (Intel Xeon).", "r²SCAN+rVV10 relaxation, 5 runs (70 atoms): from 27 s (12 k-points, 2 steps) to 78 s (12 k-points, 12 steps) on 16 vCPUs, summing to 4.3 min.", "r²SCAN+rVV10 single point with band energies, 2 runs (70 atoms, 12 k-points): 28 s (bands at 24 k-points) and 70 s (bands at 78 k-points) on 16 vCPUs (Intel Xeon).", "Together these used 1.9 vCPU-hours."]}}